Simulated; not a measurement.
{"formula": "Rh2GaB2", "space_group": "I4/mmm", "property": "plasma frequency and Fermi velocity", "method": {"name": "r²SCAN", "program": "The DFT code and BoltzTraP2 26.3.1", "known_error": "In our tests on 28 metals, its plasma frequencies missed the measured ones by 13% in the median and were mostly too high, most of all in the magnets Fe and FeSn, at 1.7 and 2.6 times the measured."}, "notes": ["BoltzTraP2 interpolated the bands from 5957 irreducible k-points. The sums over the Fermi surface are at 300 K, without spin–orbit coupling. The plasma frequency is Drude's, unscreened. All electrons are taken to have one mean free path λ, which isn't calculated. Correlations that make electrons heavier are left out."], "values": {"plasma_frequency_eV": 4.34, "rms_fermi_velocity_1e5_m_per_s": 4.94, "resistivity_times_mean_free_path_1e-16_ohm_m2": 13.6, "lowest_plasma_frequency_eV": 2.71, "highest_plasma_frequency_eV": 4.96, "resistivity_times_mean_free_path_along_best_axis_1e-16_ohm_m2": 10.3, "resistivity_times_mean_free_path_along_worst_axis_1e-16_ohm_m2": 38.1}, "structure": {"cell": {"a": 3.011, "c": 12.215}, "sites": [["Rh", "4e", 0, 0, 0.3758], ["Ga", "2a", 0, 0, 0], ["B", "4d", 0, 0.5, 0.25]], "relaxed_in": "r²SCAN", "starting_structure": "a calculated one from the Alexandria database"}, "ground_state": {"method": "r²SCAN", "program": "dft", "energy_above_hull_meV_per_atom": 97, "magnetic_order": "none"}, "notes_on_the_results": {"notes": ["The plasma frequency is 4.96 eV in the ab plane and 2.71 along c, with a root mean square of 4.34. On their own k-mesh, these sums have 0.33 states per eV and atom at the Fermi level.", "The resistivity times λ is 10.3 × 10⁻¹⁶ Ω m² in the ab plane and 38.1 along c, with a harmonic mean of 13.6."]}, "run_times": {"this_property": ["r²SCAN single point with band energies, 6 runs (5 atoms, 800 k-points): from 13 s (bands at 157 k-points) to 19 s (bands at 335 k-points) on 4 vCPUs (Intel Xeon), summing to 94 s.", "r²SCAN single point with band energies, 5 runs (5 atoms, 800 k-points): from 7 s (bands at 840 k-points) to 24 s (bands at 1,986 k-points) on 16 vCPUs (Intel Xeon), summing to 76 s.", "BoltzTraP2, band interpolation and Boltzmann transport, 4 runs (5 atoms, 3 bands): from 10 s (157 irreducible k-points) to 46 s (2,208 irreducible k-points) on 4 vCPUs (AMD EPYC), summing to 79 s.", "BoltzTraP2, band interpolation and Boltzmann transport (5 atoms, 3 bands, 5,957 irreducible k-points): 2.6 min on 32 vCPUs (AMD EPYC).", "Together these used 1.9 vCPU-hours."]}}